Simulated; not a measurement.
{"stack_from_the_bottom_up": "Ta-terminated rock-salt TaN(111) | Mo(110)", "subject": "The electrical resistance and the adhesion of a clean, sharp join of two conductors, as at the floor of a via in a chip's wiring.", "series": ["Sharp joins of Mo and rock-salt TaN (what changes is their faces or their orientation, and with those the strains of the match)", "Sharp joins with Ta-terminated rock-salt TaN(111) (what changes is the other conductor, and with it the match of the lattices)", "Sharp joins with Mo(110) (what changes is the other conductor, and with it the match of the lattices)"], "method": {"structure": "Plane-wave PAW r²SCAN in our DFT code, at 0 K, with a smooth cutoff centred on 510 eV and no spin–orbit coupling. The slab has 70 atoms and 42 Å², with vacuum beyond it and a dipole correction. Its crystals share one plane lattice, at which each bulk was relaxed along the normal. Each lead's outer planes keep that bulk's spacing, and the upper ones move as one block. The rest was relaxed with 20 k-points in the plane and 0.2 eV of Gaussian smearing, without spin.", "search": "The learned potentials PET-MAD-XS and PET-MAD proposed forms, in 360 relaxations and short anneals. Those varied each crystal's translation and twin, and the number of each lead's atoms at its face (by whole formula units), which come from or go to its bulk. 2 of 2 independent searches ended within 0.01 J/m² of PET-MAD's lowest. r²SCAN relaxed 3 forms, and the lowest that kept both leads' crystals whole is given. The faces, their terminations and orientation, and the repeat were chosen, and not searched. The interfaces were kept sharp, so mixing and reaction weren't tried. A separate search, which let N move, follows the structure.", "resistance": "Landauer transmission at zero bias between two semi-infinite perfect crystals, from plane-wave PAW DFT in our DFT code, in r²SCAN, PBEsol, LAK (the meta-GGA of Lebeda, Aschebrock and Kümmel) and PBEsol+SOC (with spin–orbit coupling), all on one structure. The junction's potential comes from a slab of 145 atoms, with about 15 Å or more of each crystal, k-points that span 38 Å or more, a Gaussian smearing of 0.1 eV and no search for lower electronic states. Each crystal's potential comes from a bulk run of its own. The plane waves fade out smoothly around 510 eV in r²SCAN, 480 eV in PBEsol, 570 eV in LAK and 480 eV in PBEsol+SOC. The conductance per area, G, is averaged over the electrons' energies at 300 K, with the atoms at rest, and is summed over 110 inequivalent k-points in r²SCAN, on a fixed mesh of 18×12. With G₁ and G₂ the perfect crystals' ballistic conductances, the specific resistance is 1/G − (1/G₁ + 1/G₂)/2, a formula that takes the arriving electrons' directions to be randomised. 1 fΩ m² is 10⁻¹⁵ Ω m².", "adhesion": "The work of adhesion parts two materials. A bare lead is left with a perfect, pure face, for which any atoms come from or go to its bulk. Each half keeps the stack's plane lattice, and was shaken and relaxed by r²SCAN, with no search for reconstructions. The energies are single points with 40 k-points and 0.15 eV of smearing, extrapolated to none, each with a search for lower electronic states, which tries other magnetic orders in r²SCAN only. PBEsol and RPBE use r²SCAN's structures, scaled evenly to their own mean volume of the two leads."}, "checks_and_errors": {"resistance": "This method missed its lab check. On sharp joins of 27 pairs of elemental metals, the main method differed from the resistances measured in cold, mostly sputtered multilayers by a factor of 1.8 on average, with 16 too high, and several off by over threefold. A magnet counted by a quarter of the sum of its two spins' resistances. Without the 4 pairs that mix most in those samples the mean factor was 1.6. Where two pairs' measurements differ by over 75%, it ordered them rightly 83% of the time. Through a layer of h-BN it was many orders of magnitude under the one measurement, whose transferred sheet may not have been in clean contact. We found no usable measurement for a conducting liner, a residue or a compound's join. As a second code, SIESTA with TBtrans repeated 88 of our smaller junctions in PBEsol, on the same structures and by the same formula. Of those, 53 had a liner or residue, and 81 were drawn at random. It gave no result on 2 more. It hadn't finished 2 more. Our DFT code's whole resistance differed from SIESTA's by a median 1.9%, and by at most 17%.", "adhesion": "Works of adhesion missed our lab check, on 12 similar pairs, nearly all with Cu. Clean cells at 0 K differed from the measurements, most of which were made hot, by 99% of their size on average (10 too high).", "our_tests_of_these_stacks": "In 12 stacks, longer leads with refined k-points moved the resistance by under 4%, but by 9% through graphene. In eight, denser k-points moved the work by under 1%. Relaxing 4 Å more of each lead moved the work by up to 3%, and the resistance by up to 4% in six joins and by 5, 9 and 21% through three crystalline films. In 12 joins drawn at random, a search of twice the effort from another seed found a form over 0.01 J/m² lower once, by 0.02 J/m². Another orientation can change both values far more. ", "limits": "A real join is often rough, mixed or contaminated. A small repeat has no widely spaced misfit dislocations, and fixes the crystals' orientation and strain. Rock-salt TaN is an exception to that test of the relaxed depth. The given work keeps TaN's Ta face ideal, both in the stack and bare, though the bare face is only a local minimum. "}, "layers_in_r²SCAN": {"lower TaN": {"crystal": "rock salt", "surface_cells": 5, "principal_strains_in_the_plane_percent": [0.7, -0.4], "strain_along_the_normal_percent": -0.2}, "upper Mo": {"crystal": "bcc", "surface_cells": 6, "principal_strains_in_the_plane_percent": [0.4, -0.7], "strain_along_the_normal_percent": 0.2, "least_angle_between_its_closest_rows_of_metal_atoms_and_those_of_the_crystal_below_deg": 19}, "atoms_added_to_the_lower_and_the_upper_lead's_perfect_face": [0, 0]}, "resistance": {"by_method": {"r²SCAN": {"conductance_per_fOhm_m2": 0.4629, "perfect_crystal's_ballistic_conductance_per_fOhm_m2": {"lower TaN": 1.68, "upper Mo": 1.16}, "percent_of_channels_reflected": {"lower TaN": 72.5, "upper Mo": 60.2}, "percent_that_must_reflect_for_want_of_a_channel_at_the_same_wavevector_of_this_cell": {"lower TaN": 31.0, "upper Mo": 1.0}, "change_in_the_resistance_on_every_other_k_point_percent": 1.6}, "PBEsol": {"conductance_per_fOhm_m2": 0.4871, "perfect_crystal's_ballistic_conductance_per_fOhm_m2": {"lower TaN": 1.68, "upper Mo": 1.21}, "percent_of_channels_reflected": {"lower TaN": 71.1, "upper Mo": 59.8}, "percent_that_must_reflect_for_want_of_a_channel_at_the_same_wavevector_of_this_cell": {"lower TaN": 28.0, "upper Mo": 0.0}, "change_in_the_resistance_on_every_other_k_point_percent": 0.4}, "LAK": {"conductance_per_fOhm_m2": 0.442, "perfect_crystal's_ballistic_conductance_per_fOhm_m2": {"lower TaN": 1.68, "upper Mo": 1.12}, "percent_of_channels_reflected": {"lower TaN": 73.7, "upper Mo": 60.4}, "percent_that_must_reflect_for_want_of_a_channel_at_the_same_wavevector_of_this_cell": {"lower TaN": 34.0, "upper Mo": 0.0}, "change_in_the_resistance_on_every_other_k_point_percent": 1.9}, "PBEsol+SOC": {"conductance_per_fOhm_m2": 0.4677, "perfect_crystal's_ballistic_conductance_per_fOhm_m2": {"lower TaN": 1.58, "upper Mo": 1.19}, "percent_of_channels_reflected": {"lower TaN": 70.3, "upper Mo": 60.8}, "percent_that_must_reflect_for_want_of_a_channel_at_the_same_wavevector_of_this_cell": {"lower TaN": 25.0, "upper Mo": 2.0}, "change_in_the_resistance_on_every_other_k_point_percent": 0.8}}, "range_across_methods_as_percent_of_their_mean": 12.2, "what_it_adds_to_a_via_of_10_by_10_nm_in_r²SCAN_ohm": 14.3, "specific_resistance_if_the_join_scattered_every_electron_at_random_from_r²SCAN's_leads_fOhm_m2": 0.726, "from_a_separate_search_with_only_the_TaN's_outer_two_planes_free": {"form": "It's that search's lowest form with whole leads, and its interface may differ from the given form's.", "atoms_added_to_the_lower_and_the_upper_lead's_perfect_face": [0, 0]}}, "adhesion": {"lower TaN | upper Mo": {"work_of_adhesion_J_m2": {"r²SCAN": 5.21, "PBEsol": 5.38, "RPBE": 4.55}, "work_functions_of_the_parted_faces_in_r²SCAN_eV": {"lower half": 4.96, "upper half": 4.54}}}, "the_last_work_in_two_codes_by_r²SCAN_on_the_relaxation's_k_points_J_m2": {"VASP": 5.24, "our DFT code": 5.21}, "with_copper_for_comparison": {"Ta-terminated rock-salt TaN(111) | Cu(111)": {"work_of_adhesion_J_m2": {"r²SCAN": 3.99, "PBEsol": 4.25, "RPBE": 3.27}, "notes": ["These values are for the TaN's ideal Ta face. The lowest form that we found with N moved out from beneath such a face (2 N, where each plane has 9 sites) is 0.26 J/m² lower in r²SCAN (6% of that interface's work). Its resistance in fΩ m² is 1.72 in r²SCAN, 1.6 in PBEsol and 1.77 in LAK. Parting that form where it has such N takes 3.04 J/m² in r²SCAN, counted to bare TaN that keeps the moved N, and not to the ideal bare face, which mostly lies higher.", "It's that search's lowest form with whole leads, and its interface may differ from the given form's."]}, "Cu(111) | Mo(110)": {"work_of_adhesion_J_m2": {"r²SCAN": 3.58, "PBEsol": 3.82, "RPBE": 2.85}}}, "bonds_and_charges_in_r²SCAN": {"lower TaN | upper Mo": {"spacing_of_the_two_first_layers_A": 2.39, "their_ranges_of_heights_A": [0.15, 0.06], "pairs_of_the_two_materials": {"N-Mo": {"shortest_A": 3.76}, "Ta-Mo": {"shortest_A": 2.62, "within_3.48_A": {"per_nm2": 38.1, "mean_A": 2.99}}}, "atoms_at_the_interface": {"lower TaN": {"Ta": {"atoms": 5, "mean_bader_charge_e": 1.04}}, "upper Mo": {"Mo": {"atoms": 6, "mean_bader_charge_e": -0.13}}}}, "the leads' deeper relaxed planes": {"lower TaN": {"N": {"atoms": 10, "mean_bader_charge_e": -1.84}, "Ta": {"atoms": 10, "mean_bader_charge_e": 1.84}}, "upper Mo": {"Mo": {"atoms": 12, "mean_bader_charge_e": 0.01}}}, "net_bader_charge_e_per_nm2": {"lower TaN": 1.9, "upper Mo": -1.9}}, "notes": ["These values are for the TaN's ideal Ta face. The lowest form that we found with N moved out from beneath such a face (2 N, where each plane has 5 sites) is 0.52 J/m² lower in r²SCAN (10% of that interface's work). Its resistance in fΩ m² is 1.65 in r²SCAN, 1.51 in PBEsol and 1.75 in LAK. Parting that form where it has such N takes 4.00 J/m² in r²SCAN, counted to bare TaN that keeps the moved N, and not to the ideal bare face, which mostly lies higher."], "structure": {"about": "The relaxed slab. Its first 15 atoms and its next 12 are perfect crystal, which the lower and the upper lead continue.", "cell_A": [[5.421, 0.0, 0.0], [-2.7105, 7.745, 0.0], [0.0, 0.0, 34.0]], "atoms_A": [["N", 2.751, 4.647, 9.033], ["N", 0.04, 0.0, 9.033], ["N", 0.04, 3.098, 9.033], ["N", 0.04, 6.196, 9.033], ["N", 2.751, 1.549, 9.033], ["Ta", 0.95, 4.647, 7.766], ["Ta", 3.661, 0.0, 7.766], ["Ta", 3.661, 3.098, 7.766], ["Ta", -1.76, 6.196, 7.766], ["Ta", 0.95, 1.549, 7.766], ["N", 1.861, 6.196, 6.5], ["N", 4.571, 1.549, 6.5], ["N", -0.85, 4.647, 6.5], ["N", 1.861, 0.0, 6.5], ["N", 1.861, 3.098, 6.5], ["Mo", 0.603, 1.844, 24.547], ["Mo", 3.314, 1.844, 24.547], ["Mo", 2.41, 7.007, 24.547], ["Mo", -0.3, 7.007, 24.547], ["Mo", 1.507, 4.426, 24.547], ["Mo", -1.204, 4.426, 24.547], ["Mo", -0.3, 3.135, 26.778], ["Mo", 2.41, 3.135, 26.778], ["Mo", 4.217, 0.553, 26.778], ["Mo", 1.507, 0.553, 26.778], ["Mo", 0.603, 5.716, 26.778], ["Mo", 3.314, 5.716, 26.778], ["Ta", 1.023, 7.691, 15.394], ["Ta", 3.884, 3.15, 15.467], ["Ta", -1.47, 6.271, 15.371], ["Ta", 1.105, 1.677, 15.512], ["Ta", 1.262, 4.662, 15.523], ["N", 4.785, 1.606, 14.277], ["N", -0.612, 4.666, 14.241], ["N", 1.881, 0.174, 14.095], ["N", 1.924, 3.124, 14.072], ["N", 2.152, 6.168, 14.168], ["Ta", 3.017, 1.596, 12.972], ["Ta", 3.048, 4.573, 12.878], ["Ta", 0.028, 0.1, 12.896], ["Ta", 0.024, 3.162, 12.824], ["Ta", 0.269, 6.306, 13.071], ["N", 3.595, 2.993, 11.448], ["N", -1.584, 6.265, 11.8], ["N", 1.141, 1.588, 11.777], ["N", 1.086, 4.742, 11.733], ["N", 3.644, -0.007, 11.529], ["Ta", 1.734, 3.143, 10.344], ["Ta", 2.063, 6.208, 10.391], ["Ta", 4.772, 1.526, 10.387], ["Ta", -0.827, 4.637, 10.413], ["Ta", 1.736, 0.007, 10.346], ["Mo", 0.53, 5.765, 17.816], ["Mo", 3.241, 5.663, 17.833], ["Mo", -0.256, 3.124, 17.843], ["Mo", 2.381, 3.145, 17.872], ["Mo", 4.267, 0.636, 17.868], ["Mo", 1.579, 0.486, 17.829], ["Mo", -0.305, 7.003, 20.067], ["Mo", 2.405, 7.007, 20.086], ["Mo", -1.205, 4.429, 20.091], ["Mo", 1.493, 4.419, 20.084], ["Mo", 3.319, 1.845, 20.088], ["Mo", 0.615, 1.855, 20.1], ["Mo", 1.509, 0.554, 22.311], ["Mo", 4.217, 0.552, 22.306], ["Mo", 3.311, 5.716, 22.304], ["Mo", 0.601, 5.719, 22.313], ["Mo", 2.412, 3.137, 22.315], ["Mo", -0.301, 3.137, 22.315]]}, "forms_with_N_moved_into_an_interface": {"method": "A separate search moved N from the plane just beneath the Ta face into the interface, and left vacancies. An N counts as moved if it ends beyond the outer Ta plane's mean height. In 225 relaxations, the learned potentials PET-MAD-XS and PET-MAD varied how many moved, their places and the crystals' translation. r²SCAN relaxed their lowest form for 3 counts of moved N. N wasn't taken from deeper planes or dissolved in a neighbour, so a lower form may well exist, and no barrier was calculated. The single points, transmissions and partings are made as for the given form, and the last two only where this one is lower.", "r²SCAN_energy_over_the_lowest_ideal_form_on_the_relaxations'_k_points_J_m2": {"1 N": -0.47, "2 N": -0.52, "3 N": -0.32}, "the_lowest": {"form": "At lower TaN | upper Mo, 2 N, for a plane's 5, lie 1.1 Å beyond the mean height of the TaN's outer Ta plane, and 2.1 Å from the nearest atom (Mo) of the other material.", "single_point_energy_over_the_given_form_J_m2": {"r²SCAN": -0.52, "PBEsol": -0.49, "RPBE": -0.48}, "work_of_adhesion_with_the_moved_N_left_on_the_TaN_J_m2": {"lower TaN | upper Mo": {"r²SCAN": 4.0, "PBEsol": 4.38, "RPBE": 3.32}}, "notes": ["Its work is counted to a bare face that keeps that N, whereas the given form's is counted to the ideal one. So it can be the smaller though this stack is lower, and a cut that takes the N from the TaN wasn't tried.", "The TaN's distortion and the other material's face can change too, so the changes in energy and resistance needn't be the moved N's alone."], "structure": {"about": "The relaxed slab. Its first 15 atoms and its next 12 are perfect crystal, which the lower and the upper lead continue.", "cell_A": [[5.421, 0.0, 0.0], [-2.7105, 7.745, 0.0], [0.0, 0.0, 34.0]], "atoms_A": [["N", 2.751, 4.647, 9.033], ["N", 0.04, 0.0, 9.033], ["N", 0.04, 3.098, 9.033], ["N", 0.04, 6.196, 9.033], ["N", 2.751, 1.549, 9.033], ["Ta", 0.95, 4.647, 7.766], ["Ta", 3.661, 0.0, 7.766], ["Ta", 3.661, 3.098, 7.766], ["Ta", -1.76, 6.196, 7.766], ["Ta", 0.95, 1.549, 7.766], ["N", 1.861, 6.196, 6.5], ["N", 4.571, 1.549, 6.5], ["N", -0.85, 4.647, 6.5], ["N", 1.861, 0.0, 6.5], ["N", 1.861, 3.098, 6.5], ["Mo", -0.227, 6.927, 24.557], ["Mo", 2.484, 6.927, 24.557], ["Mo", -1.13, 4.346, 24.557], ["Mo", 1.58, 4.346, 24.557], ["Mo", 3.387, 1.764, 24.557], ["Mo", 0.677, 1.764, 24.557], ["Mo", 1.58, 0.473, 26.789], ["Mo", 4.291, 0.473, 26.789], ["Mo", 3.387, 5.636, 26.789], ["Mo", 0.677, 5.636, 26.789], ["Mo", 2.484, 3.055, 26.789], ["Mo", -0.227, 3.055, 26.789], ["Ta", 0.909, 7.716, 15.273], ["Ta", 3.849, 3.208, 15.361], ["Ta", -1.675, 6.269, 15.364], ["Ta", 0.966, 1.526, 15.4], ["Ta", 1.111, 4.632, 15.355], ["N", 4.576, 1.539, 14.096], ["N", 2.871, 1.498, 16.491], ["N", -0.627, 4.723, 16.497], ["N", 1.967, 3.056, 14.116], ["N", 1.963, 6.194, 14.091], ["Ta", 2.74, 1.424, 12.905], ["Ta", 3.03, 4.658, 12.993], ["Ta", 0.292, 0.004, 12.96], ["Ta", 0.055, 3.238, 12.989], ["Ta", 0.063, 6.166, 12.945], ["N", 3.674, 3.089, 11.636], ["N", -1.769, 6.193, 11.515], ["N", 0.897, 1.584, 11.612], ["N", 1.124, 4.632, 11.727], ["N", 1.118, 7.704, 11.718], ["Ta", 1.855, 3.051, 10.335], ["Ta", 1.728, 6.173, 10.35], ["Ta", 4.484, 1.563, 10.31], ["Ta", -0.675, 4.645, 10.372], ["Ta", 2.019, 0.027, 10.36], ["Mo", 2.413, 2.967, 17.862], ["Mo", -0.155, 3.096, 17.846], ["Mo", 1.597, 0.371, 17.829], ["Mo", 4.387, 0.533, 17.783], ["Mo", 3.352, 5.485, 17.875], ["Mo", 0.714, 5.727, 17.861], ["Mo", 1.549, 4.347, 20.113], ["Mo", -1.144, 4.344, 20.097], ["Mo", 0.695, 1.755, 20.102], ["Mo", 3.403, 1.756, 20.089], ["Mo", 2.495, 6.937, 20.103], ["Mo", -0.22, 6.925, 20.065], ["Mo", 0.673, 5.632, 22.317], ["Mo", 3.388, 5.639, 22.323], ["Mo", -0.233, 3.051, 22.334], ["Mo", 2.489, 3.054, 22.325], ["Mo", 4.294, 0.468, 22.324], ["Mo", 1.59, 0.473, 22.322]]}}}, "run_times": ["r²SCAN relaxation of a bulk crystal, in our DFT code, 2 runs (1 to 2 atoms): 5 to 6 s each on 8 vCPUs (AMD EPYC).", "r²SCAN relaxation of the bulk crystals on their common plane lattice, in our DFT code (2 atoms): 31 s on 16 vCPUs (AMD EPYC).", "search for the stack's forms with the learned potentials PET-MAD-XS and PET-MAD, 4 runs (70 atoms): 246 to 412 s each on 16 vCPUs (AMD EPYC, Intel Xeon).", "r²SCAN relaxation of the stack, in our DFT code, 4 runs (70 atoms): 514 to 1,676 s each on 16 vCPUs (AMD EPYC, Intel Xeon).", "r²SCAN single point, in our DFT code, 7 runs (30 to 70 atoms): 421 to 4,669 s each on 16 vCPUs (AMD EPYC, Intel Xeon).", "r²SCAN relaxation of one of the parted halves, in our DFT code, 3 runs (30 to 40 atoms): 37 to 395 s each on 16 vCPUs (AMD EPYC, Intel Xeon).", "PBEsol relaxation of a bulk crystal, in our DFT code (2 atoms): 12 s on 16 vCPUs (AMD EPYC).", "PBEsol relaxation of a bulk crystal, in our DFT code (1 atoms): 5 s on 8 vCPUs (AMD EPYC).", "PBEsol single point, in our DFT code, 6 runs (30 to 70 atoms): 146 to 597 s each on 16 vCPUs (AMD EPYC, Intel Xeon).", "RPBE relaxation of a bulk crystal, in our DFT code (2 atoms): 11 s on 16 vCPUs (AMD EPYC).", "RPBE relaxation of a bulk crystal, in our DFT code (1 atoms): 5 s on 8 vCPUs (AMD EPYC).", "RPBE single point, in our DFT code, 6 runs (30 to 70 atoms): 195 to 1,086 s each on 16 vCPUs (AMD EPYC, Intel Xeon).", "r²SCAN transmission in our DFT code (145 atoms): 2,439 s on 32 vCPUs (Intel Xeon).", "PBEsol transmission in our DFT code (145 atoms): 746 s on 32 vCPUs (AMD EPYC).", "LAK transmission in our DFT code (145 atoms): 3,649 s on 32 vCPUs (Intel Xeon).", "PBEsol+SOC transmission in our DFT code, 2 runs (130 to 145 atoms): 285 to 319 s each on one H100.", "search for forms with N moved into an interface with the learned potentials PET-MAD-XS and PET-MAD (70 atoms): 173 s on 16 vCPUs (Intel Xeon).", "r²SCAN relaxation of the stack, in our DFT code, 3 runs (70 atoms): 27 to 29 s each on one H100.", "r²SCAN relaxation of one of the parted halves, in our DFT code (40 atoms): 11 s on one H100.", "r²SCAN transmission in our DFT code, 2 runs (130 to 145 atoms): 71 to 76 s each on one H100.", "PBEsol transmission in our DFT code, 2 runs (130 to 145 atoms): 61 to 70 s each on one H100.", "LAK transmission in our DFT code, 2 runs (130 to 145 atoms): 84 to 89 s each on one H100."]}